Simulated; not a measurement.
{"formula": "TiTe2", "space_group": "P-3m1", "property": "relaxed structure and ground state", "method": {"name": "r²SCAN+D4", "program": "dft", "in_general": "The crystal is relaxed with density functional theory in a plane-wave PAW code, using r²SCAN+D4, with spin. That is r²SCAN, a meta-GGA functional, with the D4 correction for dispersion forces. DFT starts from a learned potential's guess (PET-MAD or PET-OMat) where that lies near the starting structure, and from the starting structure too where the guess goes far. A few collinear magnetic orders are tried wherever a moment survives, and the relaxation keeps the starting symmetry unless such an order lowers it. All this is at 0 K, for perfectly ordered crystals, without zero-point energy, spin–orbit coupling or a Hubbard U. D4 adds an attraction between pairs of atoms, whose strength goes by their elements, their numbers of neighbours and their estimated charges, and a term for triples. For many elements the pairs' strength can change abruptly with the number of neighbours, which put steps of up to 40 meV per atom in the energies of their measured crystals as we scaled the cells. Such steps turned up with Be, Na, Mg, K, Ca, Cr, Mn, Fe, Co, Ni, Rb, Sr, Tc, Ru, Pd, In, Sn, Cs, Ba, Eu, Re, Os, Tl and Pb, though seldom with some of them. Smaller ones, of up to about 7 meV per atom, also turned up with some of the other elements, most often Mo and W."}, "structure": {"cell": {"a": 3.786, "c": 6.691}, "sites": [["Ti", "1a", 0, 0, 0], ["Te", "2d", "1/3", "2/3", 0.2536]], "relaxed_in": "r²SCAN+D4", "starting_structure": "a measured one from the Crystallography Open Database", "before_relaxation": {"space_group": "P-3m1", "cell": {"a": 3.777, "c": 6.498}, "sites": [["Ti", "1a", 0, 0, 0], ["Te", "2d", "1/3", "2/3", 0.2628]]}}, "values": {"volume_Å3_per_atom": 27.69, "density_g_per_cm3": 6.06, "formation_energy_eV_per_atom": -0.834, "band_gap_eV": 0.0, "magnetic_order": "none"}, "measured": ["Measured at an unlisted temperature: a = 3.777 Å and c = 6.498 Å (Arnaud and Chevreton, Journal of Solid State Chemistry, 1981; COD 1008063). The relaxed volume is 3.5% larger. In the measured cell, the relaxed fractional coordinates put every atom within 0.06 Å of its measured place."], "notes_on_the_results": {"notes": ["Relaxed TiTe₂: space group P-3m1, 3 atoms in the primitive cell, 27.69 Å³ per atom, 6.06 g/cm³", "Neighbours: Ti has 6 Te at 2.77 Å [TiTe₆ octahedron, angles 86 to 94°]. Te has 3 Ti at 2.77 Å. The shortest Ti–Ti distance is 3.79 Å.", "The strongest bonds, judged by their lengths, form layers, and the shortest contact between those is Te–Te at 3.96 Å.", "Formation energy: −0.834 eV per atom, from ω-Ti (space group P6/mmm; r²SCAN+D4 puts this form 18 meV per atom lower than hcp Ti) and trigonal Te (space group P3_121).", "Magnetism: no moments. No lower state came from starting with parallel spins. The first, coarse run had moments, which died in the relaxation.", "Band gap (r²SCAN+D4): none, so it is a metal. The density of states at the Fermi level, averaged over about 0.1 eV, is 0.41 per eV per atom."]}, "run_times": {"this_calculation": ["r²SCAN+D4 single point, 4 runs (3 atoms): from 3 s (450 k-points, light settings) to 7 s (450 k-points, spin-polarised, light settings) on 4 vCPUs, summing to 20 s.", "r²SCAN+D4 relaxation, 3 runs (3 atoms): from 15 s to 25 s (both of those: 576 k-points, spin-polarised, 8 steps) on 4 vCPUs (Intel Xeon 6975P-C), summing to 58 s.", "r²SCAN+D4 single point with band energies (3 atoms, 648 k-points, bands at 320 k-points): 12 s on 4 vCPUs (AMD EPYC 9R45).", "Together these used 6.0 vCPU-minutes."]}}